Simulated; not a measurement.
{"title": "The residual resistivity of TiSi (FeB type) with O between the sites, 6.2 for each 100 of all its sites", "composition, at.%": {"Ti": 47.1, "Si": 47.1, "O": 5.9}, "the perfect crystal": "TiSi (FeB type), Pnma (62)", "series": ["The residual resistivity of TiSi (FeB type) with O between the sites", "The residual resistivity of TiSi (FeB type) with defects, about 6 for each 100 of all the crystal's sites", "The residual resistivity of conductors with O between the sites, about 6 for each 100 of all the crystal's sites"], "method": "The Kubo–Greenwood formula, summed by our own script on the levels and velocities of plane-wave PAW DFT in VASP 6.6.1, in r²SCAN, PBEsol and LDA, all on structures that PBEsol relaxed at 520 eV on 2×2×2 k-points. Each method has one self-consistent run on each cell, on 8 other inequivalent k-points, at 400 eV, with a Gaussian smearing of 0.1 eV and the PBE PAW datasets O, Si and Ti_pv. The runs have no spin, and no moments were tried. A periodic cell conducts perfectly by itself, so each one's conductivity, as a mean over directions, was summed with an added scattering rate η of 0.1 to 0.5 eV (a Lorentzian's half width), and fitted to 1/(ρ + aη) + cη. The result is the cells' mean ρ, and the extrapolation is our own. The atoms are at rest, so it leaves out phonons, as well as grain boundaries, surfaces, spin–orbit coupling and localisation beyond the cell.", "structures found by": "Three supercells of different shapes each had 96 Ti and 96 Si sites. In each, 12 O atoms were put at random, but at least 2.45 Å apart, on images of one place. That place is the lowest that the learned potential PET-MAD found for a lone one, by relaxing it from 8 holes and points between neighbours. Each cell was shaken and relaxed on PET-MAD, and PBEsol then relaxed its atoms and its cell. The disorder is frozen in, and wasn't annealed. We didn't calculate whether the crystal would hold so much, or would hold it in this form, so a real film may instead have other defects, clusters or a second phase.", "our tests": "We compared about 680 of our results with about 3 defects for each 100 sites, in PBEsol, with the dilute limit by another method and program, which they needn't match exactly. In hosts with ample carriers, about 530 defects with no spin gave a median of 0.99 times that limit, with four fifths between 0.78 and 1.22 times, and all between 0.3 and 2.5. Another 70 weak scatterers, whose limit is under 5 µΩ·cm, gave 0.8 to 2.3 times, and 34 that were run with spin 0.2 to 1.9. In semimetals and other hosts with few carriers, 46 gave 0.1 to 3.3 times. That leaves out the cases that we call unresolved and ten whose guests lay in another place, and no larger amount was compared. The functionals share these errors, so their spread is no bound on them.", "lab check": "This method narrowly passed its lab check on crystals. r²SCAN (or PBEsol, for three with moments) was off by a factor of 1.32 on average, where our limit for passing is 1.35, against the measured residual resistivities of 21 crystals with 2 to 26% of vacancies or solutes. It gave 0.6 to 1.3 times the measured value, but 3.5 times for one nitride whose perfect crystal is unstable. It put in the right order all ten pairs that differ only in amount, and whose measured values differ by over 20%. None had interstitials or exchanged atoms, and none was of NiAl, TiN, Ru, Mo, Rh or Ir.", "doubts": ["The perfect crystal should give zero, but gives 36 µΩ·cm in r²SCAN, 36 µΩ·cm in PBEsol and 36 µΩ·cm in LDA, as the fit can take low transitions between a crystal's own bands for scattering. This value may be too high by about as much.", "Some of these results are doubtful; see the notes after them."], "the methods' range, as % of their mean": 1, "each element's rough share of the states at the Fermi level within the atoms' spheres, in r²SCAN, %": {"Ti": 93, "Si": 5, "O": 2}, "the first cell": {"vectors, Å": [[-12.966, 0.009, 0.007], [0.01, -14.927, -0.058], [-0.008, 0.06, 14.982]], "atoms, Å": [["O", -7.05, -13.31, 0.68], ["O", -6.95, -1.98, 10.79], ["O", -7.08, -7.25, 10.82], ["O", -5.95, -9.16, 4.24], ["O", -6.99, -10.95, 5.64], ["O", -0.49, -13.13, 10.74], ["O", -12.44, -5.42, 4.15], ["O", -5.95, -5.37, 14.23], ["O", -2.63, -3.93, 8.29], ["O", -9.27, -1.63, 13.15], ["O", -10.23, -14.84, 11.64], ["O", -3.82, -1.9, 11.68], ["Si", -2.94, -10.27, 4.24], ["Si", -3.47, -8.41, 0.72], ["Si", -0.31, -8.5, 1.68], ["Si", -6.22, -10.29, 3.04], ["Si", -2.97, -10.17, 9.19], ["Si", -3.39, -8.31, 5.7], ["Si", -0.26, -8.39, 6.7], ["Si", -6.19, -10.19, 8.27], ["Si", -2.96, -10.19, 14.23], ["Si", -3.52, -8.35, 10.67], ["Si", -0.28, -8.34, 11.73], ["Si", -6.13, -10.29, 13.29], ["Si", -2.88, -6.49, 4.23], ["Si", -3.43, -4.67, 0.76], ["Si", -0.31, -4.66, 1.66], ["Si", -6.19, -6.45, 3.23], ["Si", -2.91, -6.56, 9.21], ["Si", -3.54, -4.64, 5.63], ["Si", -0.21, -4.62, 6.78], ["Si", -6.23, -6.5, 8.14], ["Si", -2.94, -6.51, 14.24], ["Si", -3.44, -4.75, 10.76], ["Si", -0.24, -4.7, 11.75], ["Si", -6.27, -6.64, 13.14], ["Si", -3.01, -2.71, 4.24], ["Si", -3.43, -0.96, 0.74], ["Si", -0.29, -0.91, 1.77], ["Si", -6.22, -2.76, 3.25], ["Si", -2.96, -2.62, 9.32], ["Si", -3.52, -0.9, 5.75], ["Si", -0.27, -0.88, 6.75], ["Si", -6.15, -2.81, 8.15], ["Si", -2.96, -2.79, 14.3], ["Si", -3.54, -0.58, 10.65], ["Si", -0.39, -0.94, 11.78], ["Si", -6.19, -2.76, 13.3], ["Si", -2.96, -13.99, 4.21], ["Si", -3.52, -12.12, 0.67], ["Si", -0.29, -12.13, 1.72], ["Si", -6.15, -14.02, 3.28], ["Si", -2.98, -13.82, 9.09], ["Si", -3.51, -12.13, 5.67], ["Si", -0.26, -12.09, 6.69], ["Si", -6.2, -14.0, 8.26], ["Si", -2.9, -13.93, 14.21], ["Si", -3.49, -12.0, 10.64], ["Si", -0.21, -11.86, 11.83], ["Si", -6.17, -13.79, 13.17], ["Si", -9.47, -10.23, 4.2], ["Si", -10.0, -8.4, 0.73], ["Si", -6.8, -8.33, 1.65], ["Si", -12.68, -10.28, 3.19], ["Si", -9.47, -10.22, 9.22], ["Si", -10.01, -8.38, 5.67], ["Si", -6.8, -8.31, 6.79], ["Si", -12.65, -10.21, 8.17], ["Si", -9.5, -10.17, 14.24], ["Si", -10.01, -8.36, 10.68], ["Si", -6.75, -8.62, 11.79], ["Si", -12.66, -10.08, 13.27], ["Si", -9.51, -6.46, 4.26], ["Si", -10.08, -4.73, 0.78], ["Si", -6.79, -4.61, 1.82], ["Si", -12.75, -6.69, 3.07], ["Si", -9.52, -6.49, 9.21], ["Si", -9.98, -4.59, 5.73], ["Si", -6.78, -4.64, 6.7], ["Si", -12.68, -6.54, 8.19], ["Si", -9.43, -6.5, 14.29], ["Si", -10.06, -4.65, 10.68], ["Si", -6.79, -4.66, 11.69], ["Si", -12.69, -6.51, 13.22], ["Si", -9.45, -2.74, 4.25], ["Si", -10.07, -0.91, 0.81], ["Si", -6.78, -0.96, 1.78], ["Si", -12.69, -2.71, 3.22], ["Si", -9.5, -2.89, 9.12], ["Si", -9.98, -0.89, 5.74], ["Si", -6.76, -0.9, 6.77], ["Si", -12.68, -2.72, 8.21], ["Si", -9.6, -2.83, 14.34], ["Si", -9.98, -1.08, 10.49], ["Si", -6.69, -0.64, 11.82], ["Si", -12.68, -2.8, 13.19], ["Si", -9.48, -14.0, 4.22], ["Si", -10.02, -12.09, 0.72], ["Si", -6.71, -12.1, 1.81], ["Si", -12.69, -13.97, 3.18], ["Si", -9.4, -13.91, 9.12], ["Si", -10.01, -12.11, 5.65], ["Si", -6.7, -12.2, 6.8], ["Si", -12.66, -13.94, 8.11], ["Si", -9.53, -13.87, 14.27], ["Si", -10.1, -12.04, 10.64], ["Si", -6.74, -11.97, 11.7], ["Si", -12.76, -13.84, 13.28], ["Ti", -2.11, -10.3, 1.83], ["Ti", -4.34, -8.36, 3.18], ["Ti", -1.14, -8.47, 4.28], ["Ti", -5.3, -10.19, 0.69], ["Ti", -2.07, -10.24, 6.78], ["Ti", -4.39, -8.34, 8.07], ["Ti", -1.11, -8.39, 9.29], ["Ti", -5.13, -10.14, 5.74], ["Ti", -2.09, -10.16, 11.81], ["Ti", -4.41, -8.37, 13.09], ["Ti", -1.17, -8.34, 14.29], ["Ti", -5.27, -10.25, 10.62], ["Ti", -2.05, -6.55, 1.82], ["Ti", -4.38, -4.62, 3.13], ["Ti", -1.21, -4.5, 4.39], ["Ti", -5.24, -6.54, 0.72], ["Ti", -2.02, -6.51, 6.78], ["Ti", -4.44, -4.73, 8.07], ["Ti", -1.03, -4.67, 9.31], ["Ti", -5.3, -6.46, 5.65], ["Ti", -2.07, -6.55, 11.82], ["Ti", -4.35, -4.73, 13.16], ["Ti", -1.15, -4.63, 14.27], ["Ti", -5.26, -6.45, 10.56], ["Ti", -2.07, -2.8, 1.86], ["Ti", -4.39, -0.91, 3.13], ["Ti", -1.16, -0.89, 4.34], ["Ti", -5.26, -2.75, 0.72], ["Ti", -2.05, -2.75, 6.78], ["Ti", -4.39, -0.85, 8.19], ["Ti", -1.2, -0.87, 9.32], ["Ti", -5.34, -2.76, 5.64], ["Ti", -2.08, -2.92, 11.83], ["Ti", -4.45, -0.81, 13.22], ["Ti", -1.14, -0.91, 14.33], ["Ti", -5.2, -2.98, 10.62], ["Ti", -2.08, -13.97, 1.8], ["Ti", -4.39, -12.14, 3.08], ["Ti", -1.15, -12.13, 4.29], ["Ti", -5.19, -14.08, 0.62], ["Ti", -2.06, -13.96, 6.75], ["Ti", -4.42, -12.03, 8.07], ["Ti", -1.15, -12.02, 9.24], ["Ti", -5.3, -14.02, 5.66], ["Ti", -2.11, -13.78, 11.75], ["Ti", -4.32, -12.06, 13.09], ["Ti", -1.15, -12.0, 14.27], ["Ti", -5.31, -13.75, 10.63], ["Ti", -8.53, -10.24, 1.82], ["Ti", -10.9, -8.4, 3.12], ["Ti", -7.73, -8.21, 4.3], ["Ti", -11.8, -10.27, 0.65], ["Ti", -8.6, -10.25, 6.75], ["Ti", -10.86, -8.37, 8.09], ["Ti", -7.68, -8.35, 9.28], ["Ti", -11.81, -10.23, 5.6], ["Ti", -8.63, -10.27, 11.81], ["Ti", -10.85, -8.3, 13.11], ["Ti", -7.65, -8.43, 14.24], ["Ti", -11.81, -10.1, 10.61], ["Ti", -8.59, -6.51, 1.88], ["Ti", -10.87, -4.6, 3.19], ["Ti", -7.66, -4.62, 4.33], ["Ti", -11.85, -6.57, 0.66], ["Ti", -8.62, -6.5, 6.81], ["Ti", -10.92, -4.67, 8.11], ["Ti", -7.69, -4.67, 9.22], ["Ti", -11.78, -6.51, 5.66], ["Ti", -8.67, -6.46, 11.83], ["Ti", -10.88, -4.71, 13.16], ["Ti", -7.77, -4.54, 14.39], ["Ti", -11.83, -6.52, 10.62], ["Ti", -8.63, -2.79, 1.81], ["Ti", -10.9, -0.9, 3.18], ["Ti", -7.64, -0.9, 4.35], ["Ti", -11.84, -2.79, 0.66], ["Ti", -8.54, -2.76, 6.79], ["Ti", -10.86, -0.87, 8.14], ["Ti", -7.73, -0.96, 9.28], ["Ti", -11.8, -2.68, 5.66], ["Ti", -8.55, -2.83, 11.73], ["Ti", -11.09, -0.77, 13.25], ["Ti", -7.65, -0.92, 14.23], ["Ti", -11.86, -2.8, 10.62], ["Ti", -8.63, -14.0, 1.8], ["Ti", -10.88, -12.12, 3.11], ["Ti", -7.68, -12.2, 4.23], ["Ti", -11.83, -13.96, 0.65], ["Ti", -8.55, -13.95, 6.75], ["Ti", -10.87, -12.08, 8.06], ["Ti", -7.63, -12.04, 9.26], ["Ti", -11.81, -13.96, 5.59], ["Ti", -8.53, -13.76, 11.82], ["Ti", -10.92, -11.98, 13.12], ["Ti", -7.71, -11.99, 14.25], ["Ti", -11.75, -14.09, 10.57]]}, "notes_on_the_results": {"doubts": ["The perfect crystal has few or slow carriers, which so few k-points sample poorly, so with few or weak defects the value may be off severalfold."]}, "run_times": ["relaxations with the learned potential PET-MAD, and not DFT, 5 runs (57 to 204 atoms): 33 to 51 s each on 4 vCPUs (AMD EPYC, Intel Xeon).", "PBEsol relaxation, in VASP, 5 runs (192 to 204 atoms): 973 to 8,226 s each on 32 vCPUs (AMD EPYC, Intel Xeon).", "r²SCAN single point with optical matrix elements, in VASP, 6 runs (192 to 204 atoms): 2,286 to 4,744 s each on 32 vCPUs (AMD EPYC, Intel Xeon).", "PBEsol single point with optical matrix elements, in VASP, 6 runs (192 to 204 atoms): 1,099 to 3,442 s each on 32 vCPUs (AMD EPYC).", "LDA single point with optical matrix elements, in VASP, 6 runs (192 to 204 atoms): 1,173 to 3,027 s each on 32 vCPUs (AMD EPYC, Intel Xeon)."]}